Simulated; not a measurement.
{"material": "amorphous Si₆₄Al₂₇Ti₉ oxide", "family": "silicate glasses and oxynitrides", "design": {"base": "Si", "second": "Al", "second_percent": 27, "third": "Ti", "third_percent": 9, "fourth": null, "fourth_percent": 0, "nitrogen": 0}, "nominal_atomic_percent": {"Al": 9.42, "O": 65.1, "Si": 22.34, "Ti": 3.14}, "method": "One cell of this glass, which learned potentials quenched from the melt and DFT then relaxed. One cell's values scatter about the glass's. Springs kept the hot anions from pairing. So fast a quench leaves more disorder than a real glass has, and the composition may really crystallise or unmix. VASP then calculated the cells in r²SCAN+rVV10 at one k-point, without spin. A cell counts as relaxed if no force is over 0.15 eV/Å. A learned potential proposes how the ions follow a strain or a field, and directions in which it slides are pinned. That can leave one cell's modulus a fifth too high. The moduli are Voigt's averages, an upper bound. Neighbours are counted within 1.32 times the cation's usual distance to its three nearest anions, and their means are over the cations. The mean bond length averages each kind of bond's median. The formation energy is from the elements' crystals and molecules, whose runs had their own cutoff and k-meshes, with no correction. The electrons' responses are plain r²SCAN's. The spectrum is of independent electrons on a finer mesh, with the empty bands raised by HSE06's shift. Tauc's line is fitted where α is 30,000 to 100,000 per cm, and no gap is given where it ends well below the cells' lowest transitions. The index is at 633 nm, from ε∞ in a finite field, with that spectrum's dispersion.", "check_against_measurements": {"summary": "Against measurements on dense films and bulk glasses of oxides and oxynitrides, this method's mean error, and its root-mean-square error in a change, were: density 1% low and 5% (45 cases); Young's modulus 18% low and 21% (29 cases); index 1% high and 3% (34 cases); dielectric constant κ 3% low and 37% (76 cases); Tauc gap 13% low and 23% (31 cases, and 1 with no value). Over amorphous materials of all sorts, they were 1% high and 2% for 50 bond lengths, and 1% high and 13% for 53 coordination numbers. No formation energy or thermal conductivity was compared.", "properties": {"density": {"bar": "met", "least_change_taken_as_resolved": "12%"}, "Young's modulus": {"bar": "missed, with an error in a change of 21% (23% among films), against a bar of 11% and 64% for predicting no change", "least_change_taken_as_resolved": "26%"}, "refractive index": {"bar": "missed, with an error in a change of 4.1% among films, against a bar of 3.5% and 19% for predicting no change", "least_change_taken_as_resolved": "7%"}, "dielectric constant κ": {"bar": "missed, with an error in a change of 37% (45% among films), against a bar of 15% and 90% for predicting no change", "least_change_taken_as_resolved": "57%"}, "Tauc gap": {"bar": "missed, with an error in a change of 23%, against a bar of 9% and 39% for predicting no change", "least_change_taken_as_resolved": "26%"}, "mean bond length": {"bar": "missed, with an error in a change of 2.7% among films, against a bar of 2% and 22% for predicting no change", "least_change_taken_as_resolved": "4%"}, "mean coordination number": {"bar": "missed, with an error in a change of 13% (15% among films), against a bar of 10% and 69% for predicting no change", "least_change_taken_as_resolved": "17%"}}}, "atoms_in_the_cell": {"Al": 10, "O": 67, "Si": 23, "Ti": 3}, "density_g_per_cm3": 2.371, "youngs_modulus_gpa": 68.418, "mean_coordination": 4.056, "mean_bond_length_angstrom": 1.671, "formation_energy_ev_per_atom": -3.034, "static_dielectric_constant": 4.726, "refractive_index": 1.539, "bulk_modulus_gpa": 39.04, "shear_modulus_gpa": 28.321, "electronic_dielectric_constant": 2.33, "hse06_gap_between_levels_at_gamma_ev": 4.102, "failures": [], "structure_from_the_learned_potential": {"cubic_cell_side_angstrom": 11.465, "positions_angstrom": {"Al": [[3.41, 2.487, 8.038], [3.148, 3.234, 5.165], [6.665, 1.969, 7.434], [3.799, 9.438, 9.6], [0.763, 3.595, 1.762], [9.17, 2.758, 8.11], [1.323, 0.98, 6.551], [8.311, 0.888, 5.509], [5.723, 5.192, 0.134], [9.769, 2.452, 1.59]], "O": [[2.262, 2.939, 1.25], [1.785, 9.635, 1.118], [7.745, 5.625, 4.243], [10.858, 6.94, 8.791], [8.236, 10.691, 5.173], [8.529, 8.176, 4.595], [0.607, 4.201, 9.5], [0.551, 5.239, 2.045], [6.372, 3.099, 3.546], [3.257, 4.308, 8.313], [9.471, 10.019, 0.14], [6.593, 0.495, 11.324], [5.101, 10.513, 10.291], [10.662, 3.985, 4.788], [8.683, 3.727, 1.973], [2.381, 10.401, 9.762], [4.091, 8.046, 10.58], [5.787, 5.466, 7.843], [1.512, 1.071, 10.977], [9.224, 1.802, 4.366], [5.931, 0.495, 3.363], [3.359, 1.303, 9.196], [5.099, 10.339, 1.562], [5.049, 2.949, 7.442], [9.829, 2.674, 9.69], [1.147, 8.645, 7.934], [2.015, 0.524, 2.098], [4.109, 5.456, 11.225], [7.478, 3.464, 8.179], [10.301, 9.519, 9.097], [9.961, 6.459, 3.227], [2.577, 6.611, 7.073], [8.873, 7.767, 10.346], [3.823, 8.874, 7.962], [8.309, 5.971, 8.548], [9.9, 5.234, 10.522], [7.745, 10.135, 9.629], [4.159, 2.075, 4.471], [0.971, 6.755, 4.139], [6.318, 5.306, 1.689], [0.058, 7.816, 1.783], [2.448, 2.406, 6.586], [9.159, 0.896, 1.308], [2.264, 7.073, 0.711], [0.67, 5.229, 6.602], [6.696, 4.824, 10.275], [6.413, 9.398, 3.693], [3.974, 10.256, 4.017], [9.779, 6.211, 5.843], [11.175, 2.498, 2.794], [11.094, 10.838, 2.05], [4.018, 1.046, 0.482], [10.992, 3.243, 0.429], [1.405, 10.0, 3.733], [8.508, 1.451, 7.174], [6.57, 1.552, 5.65], [2.008, 4.293, 4.384], [2.304, 11.168, 5.938], [8.686, 10.029, 2.628], [0.544, 8.364, 10.641], [2.602, 8.613, 5.607], [3.988, 4.737, 5.82], [0.99, 0.755, 8.267], [10.049, 3.979, 7.337], [6.337, 0.73, 8.601], [2.21, 6.426, 9.678], [0.172, 1.546, 5.38]], "Si": [[8.002, 9.597, 4.034], [5.134, 11.376, 0.339], [4.59, 4.564, 7.301], [9.566, 10.835, 1.543], [10.58, 4.843, 6.142], [9.475, 6.469, 9.569], [1.987, 0.467, 9.518], [0.061, 8.442, 9.101], [10.712, 3.814, 10.376], [5.708, 1.827, 4.243], [9.084, 9.39, 10.193], [2.449, 1.412, 0.807], [1.189, 10.616, 2.263], [5.327, 10.464, 3.185], [6.596, 11.25, 9.831], [7.075, 4.955, 8.741], [2.574, 8.264, 7.198], [8.972, 6.642, 4.487], [1.143, 8.232, 0.669], [0.032, 6.535, 2.779], [3.241, 6.756, 10.938], [2.586, 10.065, 4.835], [10.712, 2.4, 4.403]], "Ti": [[7.358, 4.45, 2.882], [1.589, 5.34, 8.468], [1.96, 5.829, 5.294]]}}, "structure_relaxed_by_dft": {"cubic_cell_side_angstrom": 11.429, "positions_angstrom": {"Al": [[3.404, 2.473, 8.029], [3.107, 3.208, 5.146], [6.637, 1.98, 7.387], [3.801, 9.393, 9.564], [0.763, 3.592, 1.764], [9.136, 2.742, 8.093], [1.316, 0.969, 6.547], [8.275, 0.883, 5.486], [5.711, 5.189, 0.134], [9.736, 2.453, 1.587]], "O": [[2.263, 2.951, 1.24], [1.789, 9.629, 1.128], [7.729, 5.571, 4.272], [10.841, 6.903, 8.757], [8.186, 10.652, 5.155], [8.49, 8.138, 4.588], [0.605, 4.166, 9.477], [0.55, 5.238, 2.021], [6.328, 3.093, 3.493], [3.245, 4.288, 8.302], [9.452, 9.992, 0.133], [6.562, 0.519, 11.281], [5.092, 10.478, 10.245], [10.633, 3.967, 4.795], [8.657, 3.734, 1.964], [2.382, 10.347, 9.751], [4.104, 7.999, 10.535], [5.757, 5.469, 7.805], [1.486, 1.044, 10.97], [9.188, 1.796, 4.344], [5.899, 0.486, 3.325], [3.342, 1.295, 9.195], [5.077, 10.278, 1.531], [5.029, 2.944, 7.402], [9.769, 2.649, 9.681], [1.169, 8.606, 7.897], [2.007, 0.55, 2.133], [4.089, 5.407, 11.192], [7.452, 3.463, 8.134], [10.29, 9.494, 9.051], [9.93, 6.428, 3.234], [2.609, 6.568, 7.052], [8.85, 7.752, 10.3], [3.841, 8.849, 7.922], [8.286, 5.963, 8.499], [9.86, 5.214, 10.491], [7.731, 10.127, 9.59], [4.123, 2.059, 4.444], [0.982, 6.748, 4.129], [6.304, 5.354, 1.687], [0.058, 7.811, 1.783], [2.431, 2.397, 6.582], [9.107, 0.905, 1.303], [2.284, 7.071, 0.731], [0.703, 5.201, 6.587], [6.677, 4.821, 10.238], [6.38, 9.347, 3.667], [3.945, 10.214, 3.984], [9.771, 6.2, 5.851], [11.142, 2.5, 2.789], [11.053, 10.829, 2.047], [3.995, 1.036, 0.489], [10.962, 3.232, 0.438], [1.374, 9.975, 3.745], [8.478, 1.449, 7.142], [6.542, 1.561, 5.608], [1.985, 4.276, 4.346], [2.315, 11.13, 5.94], [8.654, 9.991, 2.616], [0.557, 8.338, 10.607], [2.606, 8.57, 5.577], [3.953, 4.713, 5.787], [0.973, 0.735, 8.258], [10.035, 3.969, 7.35], [6.3, 0.748, 8.558], [2.196, 6.408, 9.653], [0.179, 1.527, 5.36]], "Si": [[7.965, 9.553, 4.019], [5.111, 11.337, 0.326], [4.559, 4.561, 7.272], [9.529, 10.809, 1.535], [10.568, 4.829, 6.149], [9.449, 6.448, 9.53], [1.972, 0.448, 9.51], [0.081, 8.408, 9.063], [10.67, 3.791, 10.349], [5.674, 1.821, 4.204], [9.071, 9.374, 10.144], [2.433, 1.415, 0.823], [1.18, 10.601, 2.276], [5.296, 10.414, 3.154], [6.574, 11.232, 9.786], [7.048, 4.953, 8.698], [2.594, 8.219, 7.167], [8.946, 6.608, 4.499], [1.152, 8.223, 0.673], [0.032, 6.524, 2.774], [3.234, 6.721, 10.907], [2.572, 10.029, 4.826], [10.679, 2.39, 4.39]], "Ti": [[7.326, 4.457, 2.863], [1.58, 5.305, 8.449], [1.99, 5.814, 5.258]]}}, "run_times": ["melt and quench on the learned potential PET-MAD-S 1.6 (with VASP's single points, to correct its pressure), 6 runs (98 to 103 atoms): 6,575 to 6,959 s each on 4 vCPUs (AMD EPYC).", "r²SCAN+rVV10 relaxation in VASP, 6 runs (98 to 103 atoms): 387 to 978 s each on 16 vCPUs (AMD EPYC, Intel Xeon).", "r²SCAN response to a field in VASP, 4 runs (98 to 103 atoms): 806 to 2,066 s each on 16 vCPUs (AMD EPYC, Intel Xeon).", "r²SCAN response to a field in VASP (again, by damped steps, as the Born charges had missed their sum rule), 4 runs (98 to 103 atoms): 1,167 to 2,447 s each on 16 vCPUs (AMD EPYC, Intel Xeon).", "r²SCAN+rVV10 force constants in VASP, 4 runs (98 to 103 atoms): 541 to 666 s each on 16 vCPUs (AMD EPYC, Intel Xeon).", "r²SCAN+rVV10 elastic constants in VASP, 6 runs (98 to 103 atoms): 732 to 1,309 s each on 16 vCPUs (AMD EPYC, Intel Xeon).", "HSE06 levels in VASP, 4 runs (98 to 103 atoms): 135 to 204 s each on 16 vCPUs (AMD EPYC, Intel Xeon).", "r²SCAN optical spectrum in VASP, 4 runs (98 to 103 atoms): 500 to 772 s each on 16 vCPUs (AMD EPYC)."]}